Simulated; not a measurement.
{"material": "amorphous Mo₅₀Nb₃₂Ni₁₈", "nominal_atomic_percent": {"Mo": 50.0, "Nb": 32.0, "Ni": 18.0}, "how_its_cells_were_made": "The learned potential PET-MAD-S 1.6 cooled 6 melts of about 100 atoms (starting temperature 2000 to 2200 K) at 16 to 18 K/ps, with its pressure corrected to DFT's, to 45% of their starting temperature, and then to 300 K in a few ps. VASP, in r²SCAN at one k-point, without spin, then relaxed each glass's atoms and volume at 0 K. So fast a quench leaves more disorder than a real glass has, and the composition may really crystallise or unmix.", "cell": "Number 1 of 6. One cell's values scatter about the glass's.", "atoms_in_the_cell": {"Mo": 50, "Nb": 32, "Ni": 18}, "structure": {"method": "A learned potential's quench, relaxed in r²SCAN by VASP.", "cubic_cell_side_angstrom": 11.635, "positions_angstrom": {"Mo": [[4.54, 0.24, 2.54], [6.85, 3.24, 10.97], [5.63, 0.97, 7.27], [7.4, 11.19, 2.42], [1.23, 11.48, 2.34], [10.19, 3.38, 10.56], [4.91, 9.56, 0.45], [2.28, 2.1, 2.11], [6.02, 5.72, 10.18], [4.77, 1.62, 9.73], [5.79, 6.95, 7.58], [0.6, 3.47, 6.1], [10.68, 8.11, 7.8], [6.13, 4.77, 1.49], [1.46, 8.87, 6.28], [7.76, 1.66, 9.21], [8.09, 0.16, 7.13], [6.86, 1.34, 4.61], [5.31, 8.26, 9.87], [9.63, 1.68, 5.4], [5.85, 9.63, 7.39], [3.32, 0.09, 0.13], [11.16, 6.55, 2.98], [10.01, 2.25, 7.81], [4.2, 7.3, 2.53], [2.61, 8.4, 10.4], [1.92, 7.43, 4.02], [10.6, 10.77, 6.9], [0.93, 10.75, 11.26], [0.06, 8.93, 2.12], [8.39, 8.93, 7.17], [3.25, 10.91, 6.73], [0.39, 1.97, 4.04], [1.09, 10.0, 8.66], [8.55, 1.0, 0.06], [8.77, 5.77, 2.21], [3.92, 6.57, 0.05], [7.5, 3.8, 3.97], [6.73, 2.22, 1.93], [6.84, 10.77, 9.46], [1.56, 6.61, 1.32], [10.11, 10.7, 0.9], [10.52, 11.08, 3.63], [6.03, 0.45, 11.62], [6.95, 5.24, 6.06], [10.94, 8.74, 4.81], [9.11, 1.42, 2.92], [2.54, 9.12, 1.25], [1.23, 7.15, 8.48], [11.61, 6.2, 5.79]], "Nb": [[6.69, 7.24, 0.87], [8.34, 10.35, 4.9], [11.15, 4.83, 8.13], [2.89, 9.99, 3.81], [1.79, 2.39, 11.09], [5.31, 4.22, 7.93], [4.36, 8.24, 5.41], [1.27, 5.26, 10.55], [3.15, 2.2, 7.76], [8.56, 5.41, 11.27], [8.98, 6.6, 4.85], [11.12, 1.49, 1.11], [4.69, 5.5, 4.47], [11.03, 0.79, 9.79], [8.03, 7.8, 9.5], [4.64, 2.9, 3.44], [1.77, 4.61, 3.88], [4.08, 10.73, 9.37], [10.34, 4.01, 3.77], [0.77, 0.89, 6.99], [0.21, 4.04, 1.4], [5.98, 9.12, 2.96], [5.47, 10.87, 5.0], [8.17, 4.51, 8.66], [2.96, 1.24, 4.89], [0.02, 8.19, 10.9], [7.61, 9.68, 0.22], [9.64, 10.16, 9.64], [3.18, 4.54, 1.55], [8.9, 8.62, 2.72], [3.99, 4.07, 10.47], [2.75, 6.15, 6.52]], "Ni": [[0.94, 11.04, 5.0], [10.29, 6.37, 9.71], [2.09, 0.6, 9.29], [6.73, 6.59, 3.46], [9.43, 7.92, 0.34], [7.61, 2.76, 6.74], [4.48, 2.41, 0.71], [10.85, 6.0, 0.37], [3.66, 6.33, 9.06], [5.47, 3.06, 5.73], [0.76, 2.77, 8.88], [8.98, 3.42, 1.29], [2.31, 4.49, 8.25], [3.24, 3.76, 5.84], [6.9, 8.16, 5.25], [3.47, 8.52, 7.9], [9.02, 6.36, 7.36], [9.51, 4.26, 6.16]]}}, "density": {"method": "The volume that VASP's r²SCAN gave after the learned potential's quench.", "known_error": "Against 31 measured amorphous metals it was 3% high on average, and its root-mean-square error in a change was 9%.", "g_per_cm3": 9.31}, "resistivity": {"method": "Calculated by the Kubo–Greenwood formula, in r²SCAN without spin, by our plane-wave PAW DFT code, at 500 eV on a shifted 3×3×3 mesh. The formula's delta function is broadened to a half-width of 0.1 eV at 1/e of its height. The conductivity is averaged over the axes. The structure is VASP's relaxed one, with no thermal motion, so the temperature enters only by the Fermi function. Spin–orbit coupling, localisation beyond the cell, and a real sample's impurities, voids and surfaces are left out.", "known_error": "It narrowly missed our bar on 93 measured amorphous metals with under 40% of Mn, Fe and Co. It was about 10% low on average, and the root-mean-square error of the logarithm was 26% (32% among films), against 53% for one constant. By a split made afterwards, the 71 that are based on transition metals give 21% against 28%, with 83% of clearly different pairs in the right order, where our bar is 85%. All ten that measure over 300 µΩ cm came out at 0.4 to 0.7 of that. Only one of the 93 held nitrogen, and none was a boride or phosphide of an early transition metal.", "at_300_k_microohm_cm": 109.0, "at_other_broadenings_microohm_cm": {"0.05 eV": 110.0, "0.2 eV": 110.0, "0.4 eV": 109.0}, "notes_on_the_results": {"cautions": ["Among the checked alloys that were calculated at 100 to 200 µΩ cm, one constant did as well as this method (22%), so a small difference from another such alloy may not be real."]}}, "density_of_states": {"method": "Our sums over the same levels, in r²SCAN without spin, by our plane-wave PAW DFT code, each broadened by exp(−x²/s²) with s = 0.15 eV, and counting both spins.", "known_error": "It wasn't checked against measurements. A measured Sommerfeld coefficient is larger than the bare one, by the electrons' coupling to vibrations and spins.", "at_the_fermi_level_per_ev_and_atom": 0.88}, "run_times": ["r²SCAN ground state and Kubo–Greenwood sums in our DFT code (100 atoms): 425 s on 16 vCPUs (AMD EPYC)."]}